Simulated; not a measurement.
{"reaction": "SnMe3(NHiPr) → SnMe3(NH2) + propene", "what": "Loss of an alkene from NHiPr in (isopropylamido)trimethyltin, in the gas", "ligands": {"Me": "methyl", "NHiPr": "isopropylamido", "NH2": "amido"}, "about": "Each species is calculated as one uncharged molecule in vacuum, in its lowest form found, whatever its form in a real solid, liquid or vapour. Molecules are chosen to fill series, and some have never been made.", "series": ["Loss of an alkene from NHiPr in MMe3(NHiPr), in the gas", "Loss of an alkene from X in SnMe3X, in the gas"], "method": {"program": "The DFT code, in Gaussian basis sets, with all electrons and scalar relativity (X2C).", "structures": "Shapes, conformers and spins were searched with the learned potential OrbMol-v2. The lowest few of each spin were then relaxed in PBE0-D3(BJ), which also gave the harmonic vibrations. That used x2c-TZVPPall on C and H, and the energies' basis on other atoms.", "energies": "Single points on those structures, each with a search for lower electronic states, in x2c-TZVPPall (quadruple zeta from K on) with added diffuse functions, and with no counterpoise correction. Open shells are unrestricted, and so is a singlet where that lowers it. Each species has the spin that is lowest in ωB97M-V, which is the main method. ωB97M(2) is a double hybrid.", "CCSD(T)": "On restricted Hartree–Fock orbitals, in x2c-TZVPPall, plus MP2's change on going to x2c-QZVPPall with added diffuse functions. Hf to Hg instead have cc-pwCVTZ-PP and cc-pwCVQZ-PP, with core potentials. The valence is correlated, with any shells just under it, and the rest is frozen. It isn't extrapolated to a complete basis.", "thermal_terms": "An ideal gas at 1 bar, of rigid rotors with PBE0-D3(BJ)'s unscaled harmonic vibrations. The entropy of modes under about 100 cm⁻¹ is damped by Grimme's formula. Only one conformer counts, so entropies and free energies of floppy molecules are rough. All the methods share these terms, and the spin–orbit shift.", "charges_and_bond_orders": "Intrinsic charges and spin populations come from the DFT code's own form of intrinsic atomic orbitals, and bond orders are Wiberg–Mayer indices in similar orbitals.", "spin_orbit_coupling": "Its shift is that of self-consistent two-component PBE0, in a triple-zeta basis with spin–orbit core potentials on heavy atoms. A light degenerate radical has its first-order lowering instead, and a free F, Cl or Br atom has its hydride's shift plus that lowering (an atom's from the DFT code's built-in PBE atom)."}, "check_against_measurements": "This kind of step is unchecked, as the check had no such case. On 16 measured enthalpies of reductive elimination (of H2, CH4, SiH4 or a halogen, mostly from groups 13 and 14), ωB97M-V is off by a mean of 11 kJ/mol (3.7%), and passes the marks that were set beforehand.", "check_of_the_search": "Of 139 random reactions that were searched again, with 2.5 times the effort and other random starts, 0 of 263 species and 2 of 32 saddles came out over 4 kJ/mol lower. The largest fall in a barrier was 41 kJ/mol (13%). The reaction enthalpies moved by a mean of 0.1 kJ/mol (0.04%). That leaves out 1 whose repeat hadn't ended.", "products_less_reactants": {"enthalpy_at_298_K_kJ_per_mol": {"ωB97M-V": 65.1, "PBE0-D3(BJ)": 74.3, "r²SCAN-D4": 66.1, "ωB97M(2)": 67.7, "CCSD(T)": 64.4}, "agreement": "The 5 values agree on its sign. They span 10 kJ/mol, or 15% of ωB97M-V's.", "its_parts_kJ_per_mol": {"ωB97M-V electronic energy": 75.9, "spin–orbit shift": 0.0, "PBE0-D3(BJ) zero-point energy": -13.8, "heating to 298 K": 3.0}, "PBE0-D3(BJ)_entropy_at_298_K_J_per_mol_K": 184, "ωB97M-V_Gibbs_energy_at_1_bar_kJ_per_mol": {"298 K": 10, "500 K": -29, "700 K": -69}, "D3(BJ)_dispersion's_part_of_PBE0's_value_kJ_per_mol": 15.4}, "barrier": {"path": "One step, in the reactant's spin, in which a hydrogen moves from the alkyl group's second carbon to the ligand's donor atom, whose bond to that group breaks. No other mechanism was searched, and one may be faster.", "search": "It's the lowest found in 24 tries with the learned potential OrbMol-v2, refined in PBE0-D3(BJ). Only the potential's own saddle, which lies close by, was followed downhill to both sides.", "check_against_measurements": "This kind of step is unchecked, as the check had no such case. A check on 9 measured activation energies (of β-hydride elimination from alkyls of B, Al and Ga, and of the decay of SiH4, Si2H6 and GeH4) missed its marks, as only 5 gave a saddle in PBE0. With ωB97M-V added for such saddles, 9 of the same cases give one, and ωB97M-V is off by a mean of 10 kJ/mol (6.3%), and most on Si2H6, whose saddle lies under its products. Its changes between like molecules are 83% off, and too few are clear for a verdict.", "from_the_separate_reactants_to_the_saddle_without_tunnelling": {"enthalpy_at_298_K_kJ_per_mol": {"ωB97M-V": 264.7, "PBE0-D3(BJ)": 253.4, "r²SCAN-D4": 248.7, "ωB97M(2)": 267.1, "CCSD(T)": 265.2}, "agreement": "The 5 values agree on its sign. They span 18 kJ/mol, or 7% of ωB97M-V's.", "its_parts_kJ_per_mol": {"ωB97M-V electronic energy": 280.0, "spin–orbit shift": -0.1, "PBE0-D3(BJ) zero-point energy": -14.6, "heating to 298 K": -0.6}, "PBE0-D3(BJ)_entropy_at_298_K_J_per_mol_K": -4, "ωB97M-V_Gibbs_energy_at_1_bar_kJ_per_mol": {"298 K": 266, "500 K": 266, "700 K": 267}, "D3(BJ)_dispersion's_part_of_PBE0's_value_kJ_per_mol": -1.6}, "saddle_in_PBE0-D3(BJ)": {"imaginary_wavenumber_cm⁻¹": 1020, "breaking": [{"bond": "C–H", "length_Å": 1.722, "order": 0.29}, {"bond": "N–C", "length_Å": 1.556, "order": 0.86}], "forming": [{"bond": "N–H", "length_Å": 1.144, "order": 0.58}], "moving_hydrogen's_intrinsic_charge_e": 0.28, "centre's_intrinsic_charge_e": 1.23, "atoms_Å": "Sn 0.000 0.000 0.000; C -2.099 -0.412 0.098; H -2.287 -1.228 0.796; H -2.478 -0.697 -0.883; H -2.634 0.473 0.441; C 0.782 0.602 1.892; H 0.402 1.591 2.146; H 1.870 0.638 1.859; H 0.472 -0.105 2.662; C 1.099 -1.602 -0.901; H 1.042 -2.488 -0.268; H 0.680 -1.840 -1.878; H 2.145 -1.323 -1.022; C 2.564 2.089 -0.861; C 1.414 2.376 -1.799; C 0.987 3.802 -1.797; N 0.113 1.732 -1.240; H 2.749 1.020 -0.719; H 3.476 2.530 -1.266; H 2.377 2.549 0.112; H 1.591 1.897 -2.771; H 1.726 4.502 -1.410; H 0.569 4.150 -2.742; H -0.120 2.808 -0.930; H -0.507 1.599 -2.037"}}, "rates": {"method": "Transition-state theory for this one path, with no tunnelling or recrossing. It's capped where the step or its reverse would outrun the collisions of hard spheres 5 Å across. It's the forward rate alone, in the high-pressure limit, so a small molecule at a reactor's pressure can be far slower, and a surface far faster. The rates aren't checked against measurements, and an error of 10 kJ/mol changes one 8-fold at 300 °C. The methods share their entropies, whose error can be tenfold too, and isn't in the spread.", "200 °C": {"log10_of_the_rate_per_s": {"ωB97M-V": -16.4, "PBE0-D3(BJ)": -15.2, "r²SCAN-D4": -14.6, "ωB97M(2)": -16.7, "CCSD(T)": -16.5}, "spread_across_methods_in_powers_of_ten": 2.0, "in_ωB97M-V": {"set_by": "the saddle", "ΔH_kJ_per_mol": 265, "log10_of_the_prefactor_of_exp(−ΔH/RT)_per_s": 12.8}}, "300 °C": {"log10_of_the_rate_per_s": {"ωB97M-V": -11.2, "PBE0-D3(BJ)": -10.2, "r²SCAN-D4": -9.7, "ωB97M(2)": -11.4, "CCSD(T)": -11.3}, "spread_across_methods_in_powers_of_ten": 1.7, "in_ωB97M-V": {"set_by": "the saddle", "ΔH_kJ_per_mol": 265, "log10_of_the_prefactor_of_exp(−ΔH/RT)_per_s": 12.9}}, "400 °C": {"log10_of_the_rate_per_s": {"ωB97M-V": -7.6, "PBE0-D3(BJ)": -6.7, "r²SCAN-D4": -6.3, "ωB97M(2)": -7.7, "CCSD(T)": -7.6}, "spread_across_methods_in_powers_of_ten": 1.4, "in_ωB97M-V": {"set_by": "the saddle", "ΔH_kJ_per_mol": 264, "log10_of_the_prefactor_of_exp(−ΔH/RT)_per_s": 13.0}}}, "species": [{"species": "SnMe3(NHiPr)", "name": "(isopropylamido)trimethyltin", "formula": "C6H17NSn", "spin": "singlet", "starts_relaxed": {"by the learned potential": 32, "by DFT, until clearly higher": 3}, "in_PBE0-D3(BJ)": {"bonds_to_the_centre": [{"ligand": "Me", "count": 3, "distances_Å": {"Sn–C": 2.143}, "bond_order": 0.88, "relaxed_force_constant_N_per_m": 215, "ligand's_intrinsic_charge_e": -0.29}, {"ligand": "NHiPr", "count": 1, "distances_Å": {"Sn–N": 2.046}, "bond_order": 0.81, "relaxed_force_constant_N_per_m": 249, "ligand's_intrinsic_charge_e": -0.39}], "angles_degrees": {"C–Sn–C": [111, 112], "C–Sn–N": [104, 108, 110]}, "centre's_charge_e": {"intrinsic": 1.27, "Bader": 1.74}, "dipole_moment_D": 0.94, "highest_filled_level_eV": -6.11, "orbital_gap_eV": 5.72, "zero_point_energy_kJ_per_mol": 571.7, "entropy_at_298_K_J_per_mol_K": 500, "strongest_harmonic_infrared_bands_[cm⁻¹,km/mol]": [[536, 53], [547, 53], [775, 133], [2922, 64], [3110, 70]], "atoms_Å": "Sn 0.000 0.000 0.000; C -0.795 0.583 -1.902; H -1.881 0.491 -1.905; H -0.390 -0.058 -2.685; H -0.534 1.618 -2.123; C -0.603 1.344 1.566; H -0.326 2.367 1.310; H -0.118 1.076 2.505; H -1.683 1.298 1.708; C -0.535 -2.019 0.476; H -0.265 -2.254 1.505; H -1.607 -2.170 0.350; H 0.000 -2.696 -0.190; C 4.367 0.252 0.384; C 2.928 0.255 0.874; C 2.709 -0.847 1.896; N 2.029 0.070 -0.254; H 5.065 0.406 1.210; H 4.531 1.047 -0.347; H 4.596 -0.702 -0.096; H 2.757 1.217 1.388; H 1.695 -0.824 2.304; H 2.863 -1.824 1.432; H 3.399 -0.742 2.735; H 2.279 0.699 -1.007"}}, {"species": "SnMe3(NH2)", "name": "amidotrimethyltin", "formula": "C3H11NSn", "spin": "singlet", "starts_relaxed": {"by the learned potential": 24, "by DFT, until clearly higher": 2}, "in_PBE0-D3(BJ)": {"bonds_to_the_centre": [{"ligand": "Me", "count": 2, "distances_Å": {"Sn–C": 2.141}, "bond_order": 0.87, "relaxed_force_constant_N_per_m": 217, "ligand's_intrinsic_charge_e": -0.29}, {"ligand": "Me", "count": 1, "distances_Å": {"Sn–C": 2.152}, "bond_order": 0.83, "relaxed_force_constant_N_per_m": 207, "ligand's_intrinsic_charge_e": -0.31}, {"ligand": "NH2", "count": 1, "distances_Å": {"Sn–N": 2.046}, "bond_order": 0.83, "relaxed_force_constant_N_per_m": 249, "ligand's_intrinsic_charge_e": -0.41}], "angles_degrees": {"C–Sn–C": [111, 113], "C–Sn–N": [105, 112]}, "centre's_charge_e": {"intrinsic": 1.3, "Bader": 1.75}, "dipole_moment_D": 1.19, "highest_filled_level_eV": -6.73, "orbital_gap_eV": 6.27, "zero_point_energy_kJ_per_mol": 348.6, "entropy_at_298_K_J_per_mol_K": 420, "strongest_harmonic_infrared_bands_[cm⁻¹,km/mol]": [[532, 184], [780, 138], [835, 32], [3059, 33], [3153, 32]], "atoms_Å": "Sn 0.000 0.000 0.000; C 0.367 1.471 -1.511; H 0.462 0.984 -2.481; H 1.290 2.010 -1.297; H -0.452 2.190 -1.555; C -0.080 0.906 1.950; H -0.915 1.604 2.012; H -0.208 0.139 2.715; H 0.844 1.448 2.150; C -1.759 -1.159 -0.374; H -1.886 -1.914 0.402; H -1.671 -1.658 -1.338; H -2.643 -0.521 -0.384; N 1.546 -1.328 -0.176; H 1.491 -2.108 0.465; H 2.459 -0.909 -0.049"}}, {"species": "propene", "name": "propene", "formula": "C3H6", "smiles": "C=CC", "spin": "singlet"}], "run_times": ["search over shapes, conformers and spins, with the learned potential OrbMol-v2, 3 runs (9 to 25 atoms): 18 to 269 s each on 4 vCPUs (AMD EPYC).", "PBE0-D3(BJ) relaxations and vibrations, in the DFT code, 2 runs (16 to 25 atoms): 135 to 398 s each on 8 vCPUs (AMD EPYC).", "single points in four functionals, with PBE0's charges and bond orders, in the DFT code, 3 runs (16 to 25 atoms): 67 to 183 s each on 8 vCPUs (AMD EPYC).", "PBE0-D3(BJ) relaxations and vibrations, in the DFT code (9 atoms): 12 s on 4 vCPUs (AMD EPYC).", "single points in four functionals, with PBE0's charges and bond orders, in the DFT code (9 atoms): 27 s on 4 vCPUs (AMD EPYC).", "PBE0 single points without and with spin–orbit coupling, in the DFT code, 2 runs (25 atoms): 18 s each on 8 vCPUs (AMD EPYC).", "CCSD(T) in a triple-zeta basis, and MP2 in a quadruple-zeta one, in the DFT code, 2 runs (25 atoms): 481 to 886 s each on 32 vCPUs (AMD EPYC).", "PBE0 single points without and with spin–orbit coupling, in the DFT code, 2 runs (9 to 16 atoms): 4 to 13 s each on 4 vCPUs (AMD EPYC).", "CCSD(T) in a triple-zeta basis, and MP2 in a quadruple-zeta one, in the DFT code (16 atoms): 81 s on 16 vCPUs (AMD EPYC).", "CCSD(T) in a triple-zeta basis, and MP2 in a quadruple-zeta one, in the DFT code (9 atoms): 7 s on 8 vCPUs (AMD EPYC).", "search for the saddle point, with the learned potential OrbMol-v2 (25 atoms): 784 s on 4 vCPUs (AMD EPYC).", "PBE0-D3(BJ) saddle search and vibrations, in the DFT code (25 atoms): 236 s on 8 vCPUs (AMD EPYC)."]}